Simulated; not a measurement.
{"formula": "Ca2InMoO6", "space_group": "C2/m", "property": "Bader charges", "method": {"name": "r²SCAN+U (U = 2.7 eV on Mo), with Bader's analysis of the density", "program": "our DFT code", "known_error": "In our tests on over 100 crystals, our DFT code's and VASP's mean charges of an element differed by 0.01 e in the median, and by about 0.3 e at most, in perchlorates, where our DFT code's match a calculation with all the electrons."}, "notes": ["Sites are numbered by element in the order of the structure's list, and are given only where an element's atoms differ by 0.05 e or more.", "A Bader charge is not an oxidation state: in a salt it's usually smaller, and in an alloy it also counts how the atoms share the space.", "Our own script averages the atoms' charges, and gives any maximum of the density on a bond between two like atoms of a non-metal or metalloid to those atoms.", "The remaining notes are on the crystal's structure and ground state.", "The gap in r²SCAN+U may be too narrow, but a U on Mo or W can also open a gap in a crystal that is really a metal.", "r²SCAN+U can choose the wrong magnetic order, or give one to a crystal that really has none.", "A U can give moments to a compound with one d electron that really has none, as it does the metal SrVO₃, and VO₂, whose ions really pair."], "values": {"mean_charges_e": {"Ca": 1.61, "In": 1.99, "Mo": 2.67, "O": -1.31}, "charges_of_unlike_sites_e": {"O1": -1.27, "O2": -1.33}, "mean_basin_volumes_Å3": {"Ca": 12.1, "In": 11.2, "Mo": 9.2, "O": 13.5}}, "structure": {"cell": {"a": 9.661, "b": 5.677, "c": 5.614, "beta": 125.44}, "sites": [["Ca", "4i", 0.2495, 0, 0.7205], ["In", "2a", 0, 0, 0], ["Mo", "2d", 0, 0.5, 0.5], ["O", "4i", 0.2707, 0, 0.1596], ["O", "8j", 0.0644, 0.2566, 0.3218]], "relaxed_in": "r²SCAN+U (U = 2.7 eV on Mo)", "starting_structure": "a calculated one from the Alexandria database"}, "ground_state": {"method": "r²SCAN+U", "program": "our DFT code", "energy_above_hull_meV_per_atom": 51, "magnetic_order": "antiferromagnetic"}, "run_times": {"this_property": ["Our DFT code, r²SCAN+U single point with Bader charges (20 atoms, 196 k-points, spin-polarised): 1.8 min on 16 vCPUs (Intel Xeon)."]}}